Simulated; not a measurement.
{"formula": "Gd(NO3)3·6H2O", "space_group": "P-1", "property": "relaxed structure and formation energy", "method": {"name": "r²SCAN+rVV10", "program": "dft", "known_error": "On molecular and organic crystals with hydrogen in our tests, none with a Hubbard U, it put 14 formation energies 0.1 eV per atom below their measured enthalpies, and made volumes 5% too small, on average. Its competing phases and elements may have used any of our builds. Put on one zero, their energies agreed within 0.13 meV per atom in nine of ten, but about one magnetic run in fifty ended in another state."}, "notes": ["The hull is built from a list of measured and predicted phases of these elements, in the same method. Most of those were relaxed by a learned potential and then loosely by DFT, which in a few left the potential's cell as it was.", "The formation energy leaves out zero-point energy, which matters with so much hydrogen.", "The cohesive energy is relative to free atoms, and not to free molecules.", "A label such as N1 counts that element's sites, in the structure's order.", "Our list of phases has no other structure of this formula, so none was compared.", "In a crystal of molecules, the gap in r²SCAN+rVV10 was typically 35 to 45% narrower than by G₀W₀ in our tests.", "r²SCAN+rVV10 can choose the wrong magnetic order, or give one to a crystal that really has none."], "caution": "Some of these results are doubtful; see the notes after them.", "values": {"formation_energy_eV_per_atom": -1.092, "energy_above_hull_meV_per_atom": 0, "cohesive_energy_eV_per_atom": 3.98, "band_gap_eV": 3.88, "gap_is_direct": false, "least_direct_gap_eV": 3.9, "density_g_per_cm3": 2.56, "volume_Å3_per_atom": 9.43, "magnetic_order": "ferromagnetic", "kind_of_order_is_decided_in_this_method": false, "net_moment_μB_per_formula_unit": 7.0, "dimensions_of_bonding": 0, "is_polar": false, "nearest_neighbours_Å": {"H–O": 0.97, "N–O": 1.22, "Gd–O": 2.34}, "neighbours": {"N1, N2 and N3": "3 O at 1.22 to 1.28 Å", "H1, H2, H3, H8 and H11": "1 O at 0.97 to 0.98 Å, facing 1 O at 1.76 to 1.96 Å (O–H···O 144 to 178°)", "H4, H6, H7, H9 and H10": "1 O at 0.98 to 0.99 Å, facing 1 O at 1.62 to 1.74 Å (O–H···O 171 to 178°)", "H5 and H12": "1 O at 0.97 Å, facing 1 O at 2.07 to 2.09 Å (O–H···O 131 to 159°)", "Gd": "10 O (9 at 2.34 to 2.58 and 1 at 2.95 Å)", "O1, O2 and O11": "1 N at 1.22 to 1.24 Å", "O3, O4, O5, O6 and O7": "1 N at 1.26 to 1.28 Å and 1 Gd at 2.48 to 2.58 Å", "O8": "1 N at 1.24 Å and 1 Gd at 2.95 Å", "O9, O10, O12 and O15": "2 H at 0.97 to 0.99 Å (106 to 108° apart) and 1 Gd at 2.34 to 2.38 Å", "O13 and O14": "2 H at 0.97 to 0.98 Å (104 to 105° apart)"}, "shortest_distances_of_other_pairs_Å": {"N–Gd": 2.92}, "lowest_mixture_of_other_formulas": [{"formula": "(H3O)NO3·2H2O", "space_group": "P2_12_12_1", "share_of_atoms": 0.677, "formation_energy_eV_per_atom": -0.889, "structure_is_from": "the Materials Project"}, {"formula": "Gd(NO3)(OH)2", "space_group": "P2_1", "share_of_atoms": 0.218, "formation_energy_eV_per_atom": -1.657}, {"formula": "Gd(NO3)3", "space_group": "P2_1/c", "share_of_atoms": 0.105, "formation_energy_eV_per_atom": -1.067, "structure_is_from": "the Materials Project"}], "energy_above_that_mixture_meV_per_atom": -17}, "measured": ["The calculation began from the structure of COD 2235663 (Taha et al., Acta Crystallographica E, 2012, doi:10.1107/S1600536812028000).", "Measured: density 2.33 g/cm³ (triclinic, 298 K).", "Measured: formation enthalpy -3059.8 kJ/mol for Gd(NO3)3(H2O)6 (hexahydrate).", "Measured: formation enthalpy -3038 kJ/mol for Gd(NO3)3(H2O)6, or -1.016 eV/atom (triclinic).", "Measured: volume 9.97 Å³/atom (173 K, diffraction)."], "structure": {"cell": {"a": 6.544, "b": 8.873, "c": 11.466, "alpha": 70.6, "beta": 89.46, "gamma": 69.67}, "sites": [["N", "2i", 0.078, 0.16, 0.0054], ["N", "2i", 0.0802, 0.1782, 0.6794], ["N", "2i", 0.1842, 0.2642, 0.3157], ["H", "2i", 0.1851, 0.5363, 0.9949], ["H", "2i", 0.2218, 0.5219, 0.4916], ["H", "2i", 0.2256, 0.8359, 0.4383], ["H", "2i", 0.2745, 0.8294, 0.8896], ["H", "2i", 0.3089, 0.7245, 0.1601], ["H", "2i", 0.3742, 0.6823, 0.6352], ["H", "2i", 0.3901, 0.6726, 0.7765], ["H", "2i", 0.3783, 0.8845, 0.1139], ["H", "2i", 0.3871, 0.3633, 0.0254], ["H", "2i", 0.4275, 0.3505, 0.552], ["H", "2i", 0.3969, 0.903, 0.4712], ["H", "2i", 0.451, 0.8766, 0.8102], ["Gd", "2i", 0.1972, 0.4156, 0.7711], ["O", "2i", -0.0006, 0.0791, 0.0913], ["O", "2i", 0.0442, 0.0783, 0.6378], ["O", "2i", 0.047, 0.7003, 0.0778], ["O", "2i", 0.0611, 0.6732, 0.3374], ["O", "2i", 0.0812, 0.328, 0.392], ["O", "2i", 0.1116, 0.3448, 0.2012], ["O", "2i", 0.2607, 0.1385, 0.7421], ["O", "2i", 0.2779, 0.1091, 0.9965], ["O", "2i", 0.2747, 0.4561, 0.9578], ["O", "2i", 0.3076, 0.4411, 0.5703], ["O", "2i", 0.3481, 0.1319, 0.3491], ["O", "2i", 0.3799, 0.6087, 0.7222], ["O", "2i", 0.3702, 0.798, 0.4848], ["O", "2i", 0.42, 0.7798, 0.8658], ["O", "2i", 0.4268, 0.7641, 0.1677]], "relaxed_in": "r²SCAN+rVV10", "before_relaxation": {"source": "a measured one from the Crystallography Open Database", "space_group": "P-1", "cell": {"a": 6.7, "b": 9.115, "c": 11.621, "alpha": 69.83, "beta": 88.93, "gamma": 69.22}, "sites": [["N", "2i", 0.0817, 0.1658, 0.0015], ["N", "2i", 0.0829, 0.1766, 0.6798], ["N", "2i", 0.1767, 0.2751, 0.3141], ["H", "2i", 0.211, 0.509, 0.988], ["H", "2i", 0.24, 0.5, 0.51], ["H", "2i", 0.259, 0.833, 0.446], ["H", "2i", 0.295, 0.817, 0.887], ["H", "2i", 0.341, 0.724, 0.193], ["H", "2i", 0.351, 0.672, 0.642], ["H", "2i", 0.36, 0.656, 0.755], ["H", "2i", 0.369, 0.865, 0.135], ["H", "2i", 0.375, 0.375, 0.011], ["H", "2i", 0.392, 0.368, 0.563], ["H", "2i", 0.411, 0.869, 0.478], ["H", "2i", 0.439, 0.849, 0.819], ["Gd", "2i", 0.1965, 0.4058, 0.7743], ["O", "2i", 0.0194, 0.0805, 0.0904], ["O", "2i", 0.043, 0.0823, 0.6384], ["O", "2i", 0.0495, 0.6937, 0.0735], ["O", "2i", 0.0578, 0.6801, 0.3296], ["O", "2i", 0.0817, 0.3431, 0.3878], ["O", "2i", 0.1029, 0.3531, 0.201], ["O", "2i", 0.2647, 0.1383, 0.7347], ["O", "2i", 0.2726, 0.1206, 0.981], ["O", "2i", 0.2797, 0.4479, 0.9567], ["O", "2i", 0.3024, 0.441, 0.5713], ["O", "2i", 0.3338, 0.1425, 0.349], ["O", "2i", 0.3661, 0.6037, 0.7208], ["O", "2i", 0.3745, 0.7975, 0.4841], ["O", "2i", 0.4088, 0.7785, 0.8628], ["O", "2i", 0.4279, 0.7621, 0.1754]]}}, "notes_on_the_results": {"notes": ["DFT reaches this structure both by itself and after a learned potential has taken the relaxation's first steps. No distortion of lower symmetry was looked for, except any that an order of spins or orbitals brings, so the crystal may be unstable against one.", "The lowest orders that were compared lie within 1 meV per magnetic atom of each other, so in this method the crystal would order only below about 10 K, if at all, unless other pairs of spins couple more strongly.", "Its volume ends 5% smaller than in the measured structure from which it began. The calculation leaves out thermal and zero-point expansion.", "Through its 3 O, each N shares an edge with 1 Gd. Through its 10 O, Gd shares edges with 3 N.", "The strongest bonds, judged by their lengths, form separate GdN₃H₈O₁₃ and H₂O groups, and the shortest contact between those is H–O at 1.62 Å. Between atoms other than H it is O–O at 2.61 Å.", "The formation energy is relative to N₂ molecules, H₂ molecules, ferromagnetic hcp Gd and O₂ molecules.", "The relaxed crystal is itself among the listed phases, and the Materials Project or the COD lists a sample in its space group.", "The magnetic order is undecided, since the lowest states are too close to rank with confidence.", "The band gap runs from the top of the valence bands at the zone-boundary point k = (0, 0.5, 0) in the majority spin to the bottom of the conduction bands at the zone-boundary point k = (0, 0.5, 0) in the other. The least direct gap within one spin lies at the zone-boundary point k = (0, 0.5, 0). Here k is in the reciprocal axes of the conventional cell."]}, "run_times": {"relaxation_and_ground_state": ["The learned potential PET-OMat, first guess at the structure, which DFT may not use (62 atoms): 24 s on 4 vCPUs (AMD EPYC).", "r²SCAN+rVV10 single point, 24 runs (spin-polarised): from 12 s (62 atoms, 24 k-points, light settings) to 40 s (124 atoms, 12 k-points, light settings) on 16 vCPUs, summing to 9.8 min.", "r²SCAN+rVV10 relaxation, 5 runs (62 atoms, spin-polarised): from 22 s (18 k-points, 2 steps) to 1.7 min (72 k-points, 2 steps) on 16 vCPUs (Intel Xeon), summing to 5.0 min.", "r²SCAN+rVV10 single point with band energies, 3 runs (62 atoms, 72 k-points, spin-polarised): from 78 s (bands at 109 k-points) to 4.6 min (bands at 39 k-points) on 16 vCPUs, summing to 7.9 min.", "Together these used 6.1 vCPU-hours."]}}